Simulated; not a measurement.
{"formula": "Mg3ZrAu2", "space_group": "Pmc2_1", "property": "optical response and colour of a metal", "method": {"name": "r²SCAN", "program": "dft", "known_error": "In our tests on 21 metals, its reflectance near 633 nm missed the measured one by 4 percentage points in the median, but by 19 to 28 in copper, TiN and AuAl₂, and in an earlier test by 38 in VN."}, "notes": ["The spectrum is that of independent particles, without local fields or spin–orbit coupling. The free electrons' damping isn't calculated, but taken as 0.1 eV. The transitions between bands are smeared by 0.1 eV, and their lifetimes, which would smooth peaks and dips, are left out.", "A reflectance is a flat surface's at normal incidence, and the colour is that of its mirror reflection in daylight. They and ε are means over polarisations. The film is free-standing and has that mean ε, and the sunlight is AM1.5G. The sphere is far smaller than the wavelength, and a value for a range is a mean over photon energy.", "r²SCAN puts the filled d bands of Au too high, so any transitions from them begin too low, in a true metal by some tenths of an eV.", "The lowest plasmon is taken as the first energy at which ε₁ rises through zero with an ε₂ under 2, or under 5 if that zero is sharp. The strongest peak of energy loss can lie far higher. Over 8 eV ε₁ often grazes zero, so the plasmon can be many eV wide, and another zero could have counted. Its energy hasn't been tested against measurement."], "caution": "The crystal's structure or ground state is in some doubt; see the notes after the results.", "structure": {"cell": {"a": 4.61, "b": 8.464, "c": 5.918}, "sites": [["Mg", "2a", 0, 0.0463, 0], ["Mg", "2a", 0, 0.309, 0.3456], ["Mg", "2b", 0.5, 0.1724, 0.7182], ["Zr", "2b", 0.5, 0.4744, 0.0546], ["Au", "2a", 0, 0.3582, 0.8049], ["Au", "2b", 0.5, 0.1508, 0.2545]], "relaxed_in": "r²SCAN", "starting_structure": "a calculated one from the Alexandria database"}, "values": {"unscreened_plasma_energy_of_free_electrons_eV": 3.5, "least_unscreened_plasma_energy_over_polarisations_eV": 3.02, "polarisation_of_plasmon_and_onset": "along c", "lowest_plasmon_eV": 12.09, "interband_onset_eV": null, "reflectance_percent": {"450 nm": 63, "550 nm": 66, "633 nm": 64, "650 nm": 64}, "permittivity_at_633_nm": {"ε1": -8.8, "ε2": 21}, "interband_ε2": {"0.5 eV": 107, "0.75 eV": 69, "1 eV": 53, "1.25 eV": 33, "1.5 eV": 25, "2 eV": 20, "3 eV": 9.4, "5 eV": 5.3}, "plasmonic_quality_−ε1/ε2_at_633_nm": 0.42, "colour_CIELAB": {"L*": 84, "a*": -1, "b*": 2, "C*": 2}, "sunlight_absorbed_by_an_opaque_piece_percent": 32, "daylight_through_a_10_nm_film_percent": 22, "width_of_hyperbolic_range_eV": 0.0, "absorption_of_a_small_sphere_in_water_um2_per_um3": {"400 to 700 nm": 17, "700 to 1350 nm": 4.2}, "mean_interband_ε2_from_800_to_2500_nm": 53}, "ground_state": {"method": "r²SCAN", "program": "dft", "energy_above_hull_meV_per_atom": 39, "magnetic_order": "none"}, "notes_on_the_results": {"notes": ["The free electrons' plasma energy is 3.50 eV (3.0 along a, 3.0 along b and 4.3 along c). The plasmon is given for light polarised along c, where the crystal conducts best. With the transitions between bands, the lowest plasmon lies at 12.09 eV, where that polarisation's ε₁ rises through zero and ε₂, with the free electrons' part, is 1.1.", "For light polarised along c, the ε₂ of the transitions between bands is already over 1 at 0.3 eV, the lowest energy that is looked at, so no onset is given. A clear window, in which it stays under 1 just above the plasmon, is looked for only where the plasmon lies under 5 eV.", "At 633 nm, by axis, ε is −1.0 + 23i along a, −8.8 + 19i along b and −16 + 20i along c. Depending on the polarisation, it reflects 57% along a, 63% along b and 72% along c, a contrast of 16 points by the unrounded values.", "The absorption of a small sphere of it in water has no strong, clear peak between 0.5 and 5 eV, but rises to 94 μm² per μm³ by 5 eV. The sphere's plasmon needs ε₁ near −3.5 and a small ε₂.", "The remaining notes are on the crystal's structure and ground state.", "Started from a learned potential's guess instead, DFT relaxes the crystal into another form, with space group Pmc2_1 and 19.72 Å³ per atom, which is 9 meV per atom lower, and which the energy above the hull doesn't count."]}, "run_times": {"this_property": ["r²SCAN single point with independent-particle optics (12 atoms, 280 k-points, 140-point k-mesh for the optics, 159 bands, k·p interpolation between the k-points): 2.2 min on 4 vCPUs (AMD EPYC)."]}}